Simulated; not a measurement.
{"formula": "TiSnO3", "space_group": "R-3", "property": "refractive index and optical absorption", "method": {"name": "r²SCAN+rVV10 by independent particles, moved to HSE06's gap, without excitons, local fields, phonons or spin–orbit coupling", "program": "dft", "known_error": "In our tests on 54 crystals with direct gaps over 1.2 eV, it missed the refractive index measured below the gap by 3% on average, while Abbe numbers were about a quarter too high, and absorption near the edge was often only half the measured."}, "notes": ["Local fields would lower the index and the absorption most for light polarised perpendicular to its layers. In our tests on four layered semiconductors, that index less the one within the layers was 0.2 to 0.6 too high, so a large birefringence may be half the real one, and a small one many times too small or of the wrong sign.", "The onsets share the error of HSE06's gap. In our tests on 31 oxides and halides of Zn, Cd, Ga, In, Ge, Sn or Sb, HSE06's gap was nearly always narrower than the measured one, by 0.55 eV on average.", "The remaining notes are on the crystal's structure and ground state.", "The gap in r²SCAN+rVV10 is typically 20 to 30% too narrow, by our tests."], "caution": "Some of these results are doubtful; see the notes after them.", "values": {"refractive_index_at_long_wavelengths": 2.33, "electronic_permittivity": 5.44, "refractive_index_at_589_nm": 2.52, "refractive_index_at_589_nm_by_polarisation": {"across c": 2.58, "along c": 2.39}, "birefringence_at_long_wavelengths": 0.141, "birefringence_at_589_nm": 0.198, "abbe_number": null, "onset_of_direct_absorption_at_1_per_μm_eV": 2.37, "onset_above_band_gap_eV": 0.48, "onset_of_direct_absorption_at_10_per_μm_eV": 3.25, "direct_absorption_at_589_nm_per_μm": 0, "efficiency_of_an_ideal_solar_cell_0.5_μm_thick_by_direct_absorption_percent": 10.9}, "structure": {"cell": {"a": 5.062, "c": 20.54}, "sites": [["Ti", "6c", 0, 0, 0.1701], ["Sn", "6c", 0, 0, 0.393], ["O", "18f", 0.0012, 0.3555, 0.5519]], "relaxed_in": "r²SCAN+rVV10", "starting_structure": "a calculated one from the Materials Project"}, "ground_state": {"method": "r²SCAN+rVV10", "program": "dft", "energy_above_hull_meV_per_atom": 27, "magnetic_order": "none"}, "notes_on_the_results": {"notes": ["Every transition is moved up by 0.74 eV, which makes the least direct gap 2.35 eV, as in HSE06. The band gap in HSE06 is 1.89 eV, and without phonons nothing is absorbed between the two.", "The transition across r²SCAN+rVV10's least direct gap, at Γ, is allowed: its Kane energy 2|p|²/m is 1.0 eV, as a mean over polarisations (1.6 across c and 0.00 along c). That is summed over the 2 transitions within about 0.03 eV of the lowest.", "Some polarisation reaches 1 per μm at 2.36 eV, and at 2.87 eV all of them do, a spread of 0.51 eV. By axis, it is first reached at 2.36 eV across c and 2.87 eV along c.", "Up to 9 eV, the mean ε₂, smoothed, has peaks of 4.2 at 3.7 eV, 8.2 at 5.1 eV and 5.6 at 8.4 eV.", "The mean index rises by 0.1815 from 656 to 486 nm, for an Abbe number of 8.4, which doesn't count, since the crystal absorbs at or near those wavelengths.", "Sunlight (AM1.5G) offers 17.2 mA/cm² above the band gap of 1.89 eV, of which a film 500 nm thick on a mirror, with no reflection at its front, absorbs 7.6. With only the radiative loss of a perfect absorber with that gap, a film's efficiency would be 10.9%. That counts only direct absorption. With so indirect a gap a real film also absorbs with a phonon's help, as silicon does, and could be far more efficient.", "Spin–orbit coupling, which is left out, narrows the least direct gap by 0.05 eV, and may move the onsets by as much."]}, "run_times": {"this_property": ["HSE06 single point with band energies (10 atoms, 108 k-points, bands at 2 k-points): 2.0 min on 16 vCPUs (Intel Xeon).", "r²SCAN+rVV10 single point with independent-particle optics, 2 runs (10 atoms, 108 k-points): 10 s (1 k-point for the optics, 26 empty bands) and 6.0 min (43 empty bands) on 4 vCPUs (AMD EPYC).", "Together these used 58 vCPU-minutes."]}}